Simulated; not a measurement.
{"formula": "ScHf2Al9", "space_group": "P4/mmm", "property": "optical response and colour of a metal", "method": {"name": "r²SCAN", "program": "dft", "known_error": "In our tests on 21 metals, its reflectance near 633 nm missed the measured one by 4 percentage points in the median, but by 19 to 28 in copper, TiN and AuAl₂, and in an earlier test by 38 in VN."}, "notes": ["The spectrum is that of independent particles, without local fields or spin–orbit coupling. The free electrons' damping isn't calculated, but taken as 0.1 eV. The transitions between bands are smeared by 0.1 eV, and their lifetimes, which would smooth peaks and dips, are left out.", "A reflectance is a flat surface's at normal incidence, and the colour is that of its mirror reflection in daylight. They and ε are means over polarisations. The film is free-standing and has that mean ε, and the sunlight is AM1.5G. The sphere is far smaller than the wavelength, and a value for a range is a mean over photon energy. The dip is the lowest clear local minimum from 390 to 750 nm, and its place is only rough.", "The lowest plasmon is taken as the first energy at which ε₁ rises through zero with an ε₂ under 2, or under 5 if that zero is sharp. The strongest peak of energy loss can lie far higher. Over 8 eV ε₁ often grazes zero, so the plasmon can be many eV wide, and another zero could have counted. Its energy hasn't been tested against measurement."], "structure": {"cell": {"a": 4.064, "c": 12.23}, "sites": [["Sc", "1a", 0, 0, 0], ["Hf", "2g", 0, 0, 0.3337], ["Al", "1c", 0.5, 0.5, 0], ["Al", "2e", 0, 0.5, 0.5], ["Al", "2h", 0.5, 0.5, 0.334], ["Al", "4i", 0, 0.5, 0.1669]], "relaxed_in": "r²SCAN", "starting_structure": "a calculated one from the Alexandria database"}, "values": {"unscreened_plasma_energy_of_free_electrons_eV": 6.11, "least_unscreened_plasma_energy_over_polarisations_eV": 5.96, "polarisation_of_plasmon_and_onset": "none, as they are those of the mean ε", "lowest_plasmon_eV": 16.24, "interband_onset_eV": null, "reflectance_percent": {"450 nm": 53, "550 nm": 51, "633 nm": 47, "650 nm": 47}, "permittivity_at_633_nm": {"ε1": 2.4, "ε2": 15}, "dip_in_reflectance": {"wavelength_nm": 620, "reflectance_percent": 47}, "interband_ε2": {"0.5 eV": 57, "0.75 eV": 48, "1 eV": 26, "1.25 eV": 18, "1.5 eV": 14, "2 eV": 15, "3 eV": 20, "5 eV": 12}, "colour_CIELAB": {"L*": 76, "a*": -4, "b*": -3, "C*": 5}, "sunlight_absorbed_by_an_opaque_piece_percent": 37, "daylight_through_a_10_nm_film_percent": 23, "width_of_hyperbolic_range_eV": 0.0, "absorption_of_a_small_sphere_in_water_um2_per_um3": {"400 to 700 nm": 13, "700 to 1350 nm": 6.4}, "mean_interband_ε2_from_800_to_2500_nm": 31}, "ground_state": {"method": "r²SCAN", "program": "dft", "energy_above_hull_meV_per_atom": 14, "magnetic_order": "none"}, "notes_on_the_results": {"notes": ["The free electrons' plasma energy is 6.11 eV (6.2 across c and 6.0 along c). The mean ε₁ first rises through zero at 1.83 eV, but with an ε₂ of 15 that is too damped to count as a plasmon. The lowest zero that is sharp, or has little loss, is the plasmon at 16.24 eV.", "Up to 8 eV, the mean ε₂ of the transitions between bands has a local peak of 23 at 2.4 eV. It is already over 1 at 0.3 eV, the lowest energy that is looked at, so no onset is given. A clear window, in which it stays under 1 just above the plasmon, is looked for only where the plasmon lies under 5 eV.", "Between 0.5 and 5 eV, a small sphere of it in water absorbs with its most prominent peak at 1.75 eV, where its cross-section for each volume is 13 μm² per μm³ and ε is −1.9 + 14i. By 5 eV that cross-section has risen further, to 44. The sphere's plasmon needs ε₁ near −3.5 and a small ε₂.", "From 2.73 eV to 2.89 eV, ε₁ is negative for one polarisation and positive for another. But to count as hyperbolic it has to be larger in size than ε₂ in both, and no such range is 0.05 eV wide. Within that stretch it comes nearest at 2.80 eV, where ε is 0.39 + 19i across c and −0.37 + 19i along c."]}, "run_times": {"this_property": ["r²SCAN single point with independent-particle optics (12 atoms, 288 k-points, 124 bands, k·p interpolation between the k-points): 91 s on 4 vCPUs (Intel Xeon)."]}}